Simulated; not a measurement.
{"conductor": "NiSi (MnP type)", "space_group": "Pnma (62)", "shape": "a free-standing (010) film", "atoms_in_the_bare_cut's_repeat": "Ni22Si22", "cover_on_the_upper_face": "O", "nominal_thickness_nm_at_r²SCAN's_lattice": 1.84, "series": ["The (010) films of NiSi (MnP type), with O on the upper face", "Covers on the 1.84 nm (010) film of NiSi (MnP type)"], "about": "The ballistic conductance counts the channels that are open along the current, with the atoms at rest. It's the most that this perfect periodic structure could pass, with ideal contacts, and isn't a resistivity: a real line conducts far less once it's longer than a mean free path, and roughness can scatter its surface's states most.", "method": "Plane-wave PAW DFT in VASP, in r²SCAN, PBEsol and RPBE, at 450 eV, with the datasets O, Si and Ni, about 13 Å of vacuum and no dipole correction. The structure is r²SCAN's, and in PBEsol and RPBE it's scaled evenly to that method's own bulk volume, without being relaxed again. The self-consistent run, which gives the work function, has a Gaussian smearing of 0.06 eV, and k-points that span 60 Å or more. In its fixed potential we took the bands and their slopes at 162 k-points in r²SCAN. Our own script then continued each level linearly across its cell of that mesh, found the chemical potential at 300 K, and averaged the number of open channels over the electrons' energies. The bulk's values are calculated likewise, along the same direction. The nominal thickness is that of a layer that holds the conductor's atoms at the bulk's mean volume for an atom. The adsorption energy is over the bare film and half of a molecule of O2, at 0 K and with no zero-point energy, so a negative one binds. 1 fΩ m² is 10⁻¹⁵ Ω m², and one quantum is 77.5 µS.", "structure_found_by": "It's a flat cut through the crystal. It keeps r²SCAN's bulk lattice along its plane, in the shortest repeat. PBEsol relaxed all its atoms, both as cut and from a shaken start with no symmetry. The shaken one ended no lower, to within 12 meV, so r²SCAN then relaxed the other. Longer repeats and other packings weren't searched, so it needn't be the lowest form, and a real film might reconstruct or break up. One O atom in each repeat was then set on the upper face at 6 places in turn, and the whole film was shaken and relaxed in PBEsol. Those ended up to 0.66 eV apart, and r²SCAN relaxed the lowest, in any symmetry that it nearly had and that cost it no energy. Other coverages, other orders and starts beneath the face weren't tried. The cover has one atom in each repeat of the bare film, or 3.5 per nm². It's perfectly ordered, so it changes the bands but scatters nothing. Its atoms lie 5.1 Å apart, in rows that are 5.6 Å apart and run at 0° to [100] and 90° to [001]. r²SCAN's relaxation has 0.1 eV of smearing, and k-points that span 40 Å or more. With those it also tried a start with parallel moments and one with mixed signs. No moment of 0.1 μB stayed that lowers the cell by 3 meV, so the final runs start with no spin.", "tests": "Our sums gave free electrons' exact conductance within 1% in one, two and three dimensions, but they can miscount at a node or a small gap, usually upwards, unless the mesh there is very fine. Several metals' bulk conductances are within about 1% of those that a second code, our DFT code, gave by another method, and CoSi's and CuAl2's within 3%. A finer mesh moved most tested bulks' by at most about 1%. In seven films, of Cu, Ru, Mo, NiAl, MoP, CoSi and NbAs, a cutoff of 600 eV, 5 Å more vacuum, denser k-points or a finer mesh for the bands moved r²SCAN's conductance by at most 1.1%, its excess energy by 0.4% and its work function by 0.03 eV (0.7%). ", "lab_check": "The conductance hasn't been checked against measurements. The work functions missed our check, on 24 clean faces of ten elements, in films of 1.5 nm or more, against Derry, Kern and Worth's recommended values (as arXiv:1902.07811 quotes them). On average r²SCAN's were 0.28 eV (5.9%) off, PBEsol's 0.20 eV (4.2%) and RPBE's 0.41 eV (8.7%), mostly too low, where our mark was 5%. Their changes between faces were 38 to 43% off, against a mark of 35%, though about 89% had the right sign.", "results": {"r²SCAN": {"ballistic_conductance_along": {"[100]": {"in_quanta_of_2e2_over_h_per_nm_of_width": 11.3, "per_area_of_the_cross_section_per_fOhm_m2": 0.476, "the_bulk's_per_fOhm_m2": 0.647, "over_the_bulk's": 0.736, "over_the_bare_film's": 0.78, "quanta_with_the_chemical_potential_shifted_by_eV": {"-0.2": 10.5, "-0.1": 11.0, "+0.1": 12.5, "+0.2": 12.9}, "conductivity_over_the_bulk's_if_all_states_had_one_lifetime": 0.54}, "[001]": {"in_quanta_of_2e2_over_h_per_nm_of_width": 7.98, "per_area_of_the_cross_section_per_fOhm_m2": 0.337, "the_bulk's_per_fOhm_m2": 0.502, "over_the_bulk's": 0.67, "over_the_bare_film's": 0.766, "quanta_with_the_chemical_potential_shifted_by_eV": {"-0.2": 7.2, "-0.1": 7.97, "+0.1": 7.67, "+0.2": 7.42}, "conductivity_over_the_bulk's_if_all_states_had_one_lifetime": 0.376}}, "density_of_states_at_the_chemical_potential_per_eV_and_atom_of_the_conductor": 0.302, "the_bulk's_density_of_states": 0.248, "mean_of_the_two_faces'_work_functions_eV": 4.93, "adsorption_energy_eV_per_atom": -3.74}, "PBEsol": {"lengths_scaled_by": 0.9976, "ballistic_conductance_along": {"[100]": {"in_quanta_of_2e2_over_h_per_nm_of_width": 11.4, "per_area_of_the_cross_section_per_fOhm_m2": 0.484, "the_bulk's_per_fOhm_m2": 0.654, "over_the_bulk's": 0.739, "over_the_bare_film's": 0.787, "quanta_with_the_chemical_potential_shifted_by_eV": {"-0.2": 10.5, "-0.1": 11.1, "+0.1": 12.5, "+0.2": 12.9}, "conductivity_over_the_bulk's_if_all_states_had_one_lifetime": 0.539}, "[001]": {"in_quanta_of_2e2_over_h_per_nm_of_width": 8.09, "per_area_of_the_cross_section_per_fOhm_m2": 0.342, "the_bulk's_per_fOhm_m2": 0.511, "over_the_bulk's": 0.67, "over_the_bare_film's": 0.741, "quanta_with_the_chemical_potential_shifted_by_eV": {"-0.2": 7.26, "-0.1": 8.06, "+0.1": 7.78, "+0.2": 7.61}, "conductivity_over_the_bulk's_if_all_states_had_one_lifetime": 0.375}}, "density_of_states_at_the_chemical_potential_per_eV_and_atom_of_the_conductor": 0.326, "the_bulk's_density_of_states": 0.258, "mean_of_the_two_faces'_work_functions_eV": 4.94, "adsorption_energy_eV_per_atom": -3.62}, "RPBE": {"lengths_scaled_by": 1.0158, "ballistic_conductance_along": {"[100]": {"in_quanta_of_2e2_over_h_per_nm_of_width": 11.3, "per_area_of_the_cross_section_per_fOhm_m2": 0.468, "the_bulk's_per_fOhm_m2": 0.637, "over_the_bulk's": 0.734, "over_the_bare_film's": 0.792, "quanta_with_the_chemical_potential_shifted_by_eV": {"-0.2": 10.1, "-0.1": 10.8, "+0.1": 12.4, "+0.2": 12.5}, "conductivity_over_the_bulk's_if_all_states_had_one_lifetime": 0.52}, "[001]": {"in_quanta_of_2e2_over_h_per_nm_of_width": 8.28, "per_area_of_the_cross_section_per_fOhm_m2": 0.344, "the_bulk's_per_fOhm_m2": 0.49, "over_the_bulk's": 0.702, "over_the_bare_film's": 0.817, "quanta_with_the_chemical_potential_shifted_by_eV": {"-0.2": 7.05, "-0.1": 7.75, "+0.1": 7.73, "+0.2": 7.94}, "conductivity_over_the_bulk's_if_all_states_had_one_lifetime": 0.41}}, "density_of_states_at_the_chemical_potential_per_eV_and_atom_of_the_conductor": 0.353, "the_bulk's_density_of_states": 0.276, "mean_of_the_two_faces'_work_functions_eV": 4.76, "adsorption_energy_eV_per_atom": -3.26}}, "agreement_on_the_conductance_per_area": {"[100]": {"range_across_methods_as_percent_of_their_mean": 3, "it_is": "below the bulk's in every method"}, "[001]": {"range_across_methods_as_percent_of_their_mean": 2, "it_is": "below the bulk's in every method"}}, "inside_the_film": {"about": "In r²SCAN. The shares of the conductance along [100] weigh each state by its projections on the atoms' spheres, which favour d orbitals.", "layers": 11, "spacings_of_the_top_layers_in_the_bulk_and_here_A": [[1.669, 1.581], [1.669, 1.653], [1.669, 1.657]], "the_cover": {"atoms_per_nm2": 3.5, "height_over_the_conductor's_highest_atom_A": 0.98, "bonds_within_1.25_times_its_shortest_A": {"Si": [1.71, 1.72]}, "percent_of_the_conductance": 0.6}, "percent_of_the_conductance_by_layer_from_the_top": [["Ni2Si2", 8.3], ["Ni2Si2", 7.8], ["Ni2Si2", 8.3], ["Ni2Si2", 8.8], ["Ni2Si2", 9.1], ["Ni2Si2", 9.3], ["Ni2Si2", 9.2], ["Ni2Si2", 8.9], ["Ni2Si2", 8.6], ["Ni2Si2", 9.2], ["Ni2Si2", 11.9]]}, "structure_in_r²SCAN": {"repeat_A": [[5.1166, 0.0, 0.0], [0.0, 5.5713, 0.0]], "currents'_directions": {"[100]": [1.0, 0.0, 0.0], "[001]": [0.0, -1.0, 0.0]}, "atoms_A": [["Si", 3.448, -2.396, 7.574], ["Si", 0.887, -0.372, 7.574], ["Ni", 2.619, 1.062, 7.654], ["Ni", 0.06, -3.832, 7.649], ["Si", 4.182, 0.47, 9.181], ["Si", 1.621, -3.24, 9.18], ["Ni", 5.073, -1.712, 9.184], ["Ni", 2.515, -1.059, 9.187], ["Si", 3.47, -2.322, 10.839], ["Si", 0.908, -0.455, 10.842], ["Ni", 2.592, 1.057, 10.872], ["Ni", 0.035, -3.832, 10.875], ["Si", 4.196, 0.46, 12.521], ["Si", 1.635, -3.234, 12.52], ["Ni", 5.064, -1.727, 12.522], ["Ni", 2.507, -1.049, 12.515], ["Si", 3.465, -2.32, 14.182], ["Si", 0.908, -0.459, 14.184], ["Ni", 2.59, 1.056, 14.175], ["Ni", 0.032, -3.834, 14.184], ["Si", 4.187, 0.464, 15.843], ["Si", 1.638, -3.248, 15.849], ["Ni", 5.07, -1.731, 15.852], ["Ni", 2.511, -1.049, 15.85], ["Si", 3.453, -2.315, 17.526], ["Si", 0.917, -0.451, 17.511], ["Ni", 2.592, 1.054, 17.522], ["Ni", 0.029, -3.832, 17.5], ["Si", 4.191, 0.466, 19.175], ["Si", 1.623, -3.244, 19.171], ["Ni", 5.067, -1.731, 19.146], ["Ni", 2.503, -1.048, 19.22], ["Si", 3.515, -2.351, 20.819], ["Si", 0.845, -0.474, 20.861], ["Ni", 2.575, 1.073, 20.824], ["Ni", 0.043, -3.841, 20.838], ["Si", 4.21, 0.445, 22.48], ["Si", 1.586, -3.159, 22.468], ["Ni", 5.034, -1.674, 22.693], ["Ni", 2.51, -1.033, 22.311], ["Si", 3.323, -2.313, 24.169], ["Si", 1.195, -0.514, 24.21], ["Ni", 2.652, 1.138, 23.864], ["Ni", 0.085, -3.902, 24.034], ["O", 2.325, 4.204, 25.186]]}, "run_times": ["r²SCAN relaxation of a bulk crystal, in VASP, 2 runs (8 atoms): 88 to 351 s each on 16 vCPUs (AMD EPYC).", "r²SCAN bands of a bulk crystal, in VASP (8 atoms): 718 s on 32 vCPUs (AMD EPYC).", "PBEsol relaxation of a bulk crystal, in VASP, which ended unfinished (8 atoms): 273 s on 16 vCPUs (AMD EPYC).", "PBEsol relaxation of a bulk crystal, in VASP (8 atoms): 122 s on 16 vCPUs (AMD EPYC).", "PBEsol bands of a bulk crystal, in VASP (8 atoms): 364 s on 32 vCPUs (AMD EPYC).", "RPBE relaxation of a bulk crystal, in VASP, which ended unfinished (8 atoms): 314 s on 16 vCPUs (AMD EPYC).", "RPBE relaxation of a bulk crystal, in VASP (8 atoms): 87 s on 16 vCPUs (AMD EPYC).", "RPBE bands of a bulk crystal, in VASP (8 atoms): 421 s on 32 vCPUs (AMD EPYC).", "PBEsol relaxation of a film, in VASP, 9 runs (44 to 45 atoms): 577 to 6,247 s each on 32 vCPUs (AMD EPYC).", "r²SCAN relaxation of a film, in VASP, 2 runs (44 to 45 atoms): 1,461 to 5,289 s each on 32 vCPUs (AMD EPYC).", "r²SCAN single point of a film, in VASP, 5 runs (44 to 45 atoms): 1,437 to 4,786 s each on 32 vCPUs (AMD EPYC, Intel Xeon).", "r²SCAN bands of a film, in VASP, 2 runs (44 to 45 atoms): 4,770 to 8,593 s each on 32 vCPUs (AMD EPYC).", "r²SCAN single point of a bulk crystal, in VASP (8 atoms): 231 s on 16 vCPUs (AMD EPYC).", "PBEsol bands of a film, in VASP, 2 runs (44 to 45 atoms): 2,413 to 7,167 s each on 32 vCPUs (AMD EPYC, Intel Xeon).", "PBEsol single point of a bulk crystal, in VASP (8 atoms): 307 s on 16 vCPUs (AMD EPYC).", "RPBE bands of a film, in VASP, 2 runs (44 to 45 atoms): 2,419 to 5,228 s each on 32 vCPUs (AMD EPYC).", "RPBE single point of a bulk crystal, in VASP (8 atoms): 152 s on 16 vCPUs (AMD EPYC).", "PBEsol relaxation of a film, in VASP, which ended unfinished, 5 runs (45 atoms): 6,984 to 8,553 s each on 32 vCPUs (AMD EPYC, Intel Xeon).", "r²SCAN relaxation of a molecule, in VASP, 2 runs (2 atoms): 24 to 63 s each on 16 vCPUs (AMD EPYC).", "r²SCAN single point of a molecule, in VASP (2 atoms): 34 s on 16 vCPUs (AMD EPYC).", "PBEsol single point of a film, in VASP (44 atoms): 927 s on 32 vCPUs (Intel Xeon).", "PBEsol relaxation of a molecule, in VASP, 2 runs (2 atoms): 14 to 30 s each on 16 vCPUs (AMD EPYC).", "PBEsol single point of a molecule, in VASP (2 atoms): 14 s on 16 vCPUs (AMD EPYC).", "RPBE single point of a film, in VASP (44 atoms): 2,502 s on 32 vCPUs (AMD EPYC).", "RPBE relaxation of a molecule, in VASP, 2 runs (2 atoms): 17 to 28 s each on 16 vCPUs (AMD EPYC).", "RPBE single point of a molecule, in VASP (2 atoms): 13 s on 16 vCPUs (AMD EPYC)."]}